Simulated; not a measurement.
{"formula": "K(HF)(H2PO4)", "space_group": "P2_1/c", "property": "Seebeck coefficient against doping and temperature", "of": {"carriers": "electrons"}, "method": {"name": "Boltzmann equation at a constant relaxation time, on r²SCAN's bands with spin–orbit coupling", "program": "The DFT code and BoltzTraP2 26.3.1", "known_error": "In our only tests with gaps over 1 eV in r²SCAN, on three oxides and TiCoSb, whose gaps reach 2.2 eV, it fell short of all 14 measured coefficients, typically by a third. Our checks add no k-points between the lines that a note describes, so a value can occasionally be off by several times what they show, above all where many bands cross near an edge, as in a supercell."}, "notes": ["Each mass is that of one parabolic band with as many electrons and the same conductivity or Seebeck coefficient.", "The values without an axis are for grains of all orientations side by side. In so low a symmetry the axes are the conductivity's principal ones, which are found anew at each doping and temperature.", "While one sign of carrier conducts, the coefficient depends on how the relaxation time changes with energy, and not on its length. The second set of values has scattering in proportion to the density of states, which in doped crystals missed measurements by more, nearly always falling short, and sometimes had the wrong sign.", "The highest power factor is sought among the dopings of 10¹⁷ to 10²¹ per cm³ that give the coefficient the carriers' own sign, and leave the Fermi level within 0.5 eV of the gap.", "Doping only moves the Fermi level in the static crystal's bands, which is crude at 10²¹ per cm³. Phonon drag and polarons are left out, and whether the crystal can be so doped or so heated isn't calculated.", "The remaining notes are on the crystal's structure and ground state.", "The gap in r²SCAN is typically 20 to 30% too narrow, by our tests."], "caution": "Some of these results are doubtful; see the notes after them.", "values": {"net_doping_per_cm3": [1e+18, 1e+19, 1e+20, 1e+21], "seebeck_coefficient_microvolt_per_K": {"300 K": [-415, -223, -74, null], "600 K": [-505, -309, -132, null], "900 K": [-559, -362, -176, null]}, "seebeck_coefficient_with_scattering_by_density_of_states_microvolt_per_K": {"300 K": [-370, -182, -50, null], "600 K": [-459, -265, -97, null], "900 K": [-511, -315, -135, null]}, "seebeck_coefficient_by_axis_microvolt_per_K": {"best conducting": {"300 K": [-414, -223, -73, null], "600 K": [-506, -310, -133, null], "900 K": [-560, -364, -178, null]}, "second": {"300 K": [-415, -223, -74, null], "600 K": [-505, -309, -132, null], "900 K": [-558, -361, -175, null]}, "third": {"300 K": [-415, -223, -74, null], "600 K": [-505, -309, -132, null], "900 K": [-558, -360, -174, null]}}, "conductivity_over_relaxation_time_1e18_per_ohm_m_s": {"300 K": [0.051, 0.51, 5.0, null], "600 K": [0.05, 0.5, 5.0, null], "900 K": [0.05, 0.5, 4.9, null]}, "conductivity_over_relaxation_time_by_axis_1e18_per_ohm_m_s": {"best conducting": {"300 K": [0.053, 0.53, 5.3, null], "600 K": [0.052, 0.52, 5.2, null], "900 K": [0.052, 0.52, 5.1, null]}, "second": {"300 K": [0.052, 0.52, 5.1, null], "600 K": [0.052, 0.51, 5.1, null], "900 K": [0.051, 0.51, 5.0, null]}, "third": {"300 K": [0.049, 0.48, 4.7, null], "600 K": [0.048, 0.48, 4.7, null], "900 K": [0.047, 0.47, 4.6, null]}}, "fermi_level_above_the_conduction_band_bottom_eV": {"300 K": [-0.06, 0.01, 0.14, null], "600 K": [-0.17, -0.05, 0.12, null], "900 K": [-0.31, -0.13, 0.1, null]}, "conductivity_mass_in_electron_masses": {"300 K": [0.55, 0.55, 0.56, null], "600 K": [0.56, 0.56, 0.57, null], "900 K": [0.57, 0.57, 0.58, null]}, "seebeck_mass_in_electron_masses": {"300 K": [0.54, 0.54, 0.55, null], "600 K": [0.55, 0.55, 0.55, null], "900 K": [0.55, 0.55, 0.56, null]}, "highest_power_factor_over_relaxation_time_1e10_W_per_m_K2_s": {"300 K": 3.1, "600 K": 8.7, "900 K": 16}, "doping_at_that_power_factor_per_cm3": {"300 K": 4e+19, "600 K": 1e+20, "900 K": 2e+20}, "seebeck_coefficient_at_that_power_factor_microvolt_per_K": {"300 K": -127, "600 K": -130, "900 K": -131}, "gap_of_these_bands_eV": 6.54}, "structure": {"cell": {"a": 6.166, "b": 12.117, "c": 6.985, "beta": 115.51}, "sites": [["K", "4e", 0.1417, 0.1326, 0.386], ["H", "4e", 0.0264, 0.6139, 0.7045], ["H", "4e", 0.4558, 0.7075, 0.2823], ["H", "4e", 0.4711, 0.5192, 0.3106], ["P", "4e", 0.3496, 0.6407, 0.5927], ["O", "4e", 0.0995, 0.6671, 0.5687], ["O", "4e", 0.3667, 0.6208, 0.3856], ["O", "4e", 0.4456, 0.5366, 0.7411], ["O", "4e", 0.475, 0.2386, 0.7889], ["F", "4e", 0.0262, 0.0752, 0.6934]], "relaxed_in": "r²SCAN", "starting_structure": "a measured one from the Crystallography Open Database"}, "ground_state": {"method": "r²SCAN", "program": "dft", "energy_above_hull_meV_per_atom": 0, "magnetic_order": "none"}, "notes_on_the_results": {"notes": ["The bands have a gap of 6.54 eV, against a gap of 6.54 eV without spin–orbit coupling.", "The sums count the calculated bands' states within 1.2 eV of the band edges, with BoltzTraP2's limit on the Fermi function's argument (fd._FD_XMAX) set to 60. For the second set, our script finds the mean squared velocity at each energy in bins of 0.005 meV, on up to eight randomly shifted k-meshes.", "BoltzTraP2 interpolated the bands from 301 k-points that symmetry leaves distinct, and misses further points near the edges by about 1 meV. The crystal's lattice planes lie up to 12.1 Å apart, so each k-point near a band edge was put on a line of 12 across the zone, at right angles to those planes. As a check, the sums were repeated with lines of half as many, and with a Fourier series that is smoother from one line to the next, each time with other random shifts. That changes the given tables of Seebeck coefficients and conductivities by 4% or less, with a coefficient's size taken as at least 86 μV/K and at most 500.", "A null Seebeck coefficient at one doping is where the Fermi level would lie over 0.5 eV beyond the gap, which wasn't calculated."]}, "run_times": {"this_property": ["r²SCAN+SOC single point with band energies, 3 runs (40 atoms, 20 k-points): from 29 s (bands at 18 k-points) to 78 s (bands at 40 k-points) on 16 vCPUs (Intel Xeon), summing to 3.0 min.", "r²SCAN+SOC single point with band energies (40 atoms, 20 k-points, bands at 208 k-points): 6.0 min on 16 vCPUs (Intel Xeon).", "BoltzTraP2, band interpolation and Boltzmann transport, 3 runs (40 atoms, 14 bands): from 20 s to 22 s (both of those: 301 irreducible k-points) on 4 vCPUs (AMD EPYC), summing to 62 s.", "Together these used 2.5 vCPU-hours."]}}